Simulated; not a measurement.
{"formula": "SrZrAs2", "space_group": "R-3m", "property": "optical response and colour of a metal", "method": {"name": "r²SCAN+rVV10", "program": "dft", "known_error": "In our tests on 21 metals, its reflectance near 633 nm missed the measured one by 4 percentage points in the median, but by 19 to 28 in copper, TiN and AuAl₂, and in an earlier test by 38 in VN."}, "notes": ["The spectrum is that of independent particles, without local fields or spin–orbit coupling. The free electrons' damping isn't calculated, but taken as 0.1 eV. The transitions between bands are smeared by 0.1 eV, and their lifetimes, which would smooth peaks and dips, are left out.", "A reflectance is a flat surface's at normal incidence, and the colour is that of its mirror reflection in daylight. They and ε are means over polarisations. The film is free-standing and has that mean ε, and the sunlight is AM1.5G. The sphere is far smaller than the wavelength, and a value for a range is a mean over photon energy. The dip is the lowest clear local minimum from 390 to 750 nm, and its place is only rough.", "The lowest plasmon is taken as the first energy at which ε₁ rises through zero with an ε₂ under 2, or under 5 if that zero is sharp. The strongest peak of energy loss can lie far higher. Over 8 eV ε₁ often grazes zero, so the plasmon can be many eV wide, and another zero could have counted. Its energy hasn't been tested against measurement."], "structure": {"cell": {"a": 4.025, "c": 21.128}, "sites": [["Sr", "3a", 0, 0, 0], ["Zr", "3b", 0, 0, 0.5], ["As", "6c", 0, 0, 0.2379]], "relaxed_in": "r²SCAN+rVV10", "starting_structure": "a calculated one from the Alexandria database"}, "values": {"unscreened_plasma_energy_of_free_electrons_eV": 1.94, "least_unscreened_plasma_energy_over_polarisations_eV": 1.65, "polarisation_of_plasmon_and_onset": "across c", "lowest_plasmon_eV": 15.75, "interband_onset_eV": null, "reflectance_percent": {"450 nm": 25, "550 nm": 38, "633 nm": 45, "650 nm": 45}, "permittivity_at_633_nm": {"ε1": 1.9, "ε2": 14}, "dip_in_reflectance": {"wavelength_nm": 450, "reflectance_percent": 25}, "interband_ε2": {"0.5 eV": 1.1, "0.75 eV": 1.1, "1 eV": 13, "1.25 eV": 23, "1.5 eV": 19, "2 eV": 14, "3 eV": 5.9, "5 eV": 10}, "colour_CIELAB": {"L*": 68, "a*": 5, "b*": 17, "C*": 18}, "sunlight_absorbed_by_an_opaque_piece_percent": 59, "daylight_through_a_10_nm_film_percent": 46, "width_of_hyperbolic_range_eV": 0.0, "absorption_of_a_small_sphere_in_water_um2_per_um3": {"400 to 700 nm": 16, "700 to 1350 nm": 4.9}, "mean_interband_ε2_from_800_to_2500_nm": 12}, "ground_state": {"method": "r²SCAN+rVV10", "program": "dft", "energy_above_hull_meV_per_atom": 0, "magnetic_order": "none"}, "notes_on_the_results": {"notes": ["The free electrons' plasma energy is 1.94 eV (2.1 across c and 1.7 along c). The plasmon is given for light polarised across c, where the crystal conducts best. That polarisation's ε₁ first rises through zero at 0.47 eV, but with an ε₂ of 5.7 that is too damped to count as a plasmon. The lowest zero that is sharp, or has little loss, is the plasmon at 15.75 eV.", "Up to 8 eV, the mean ε₂ of the transitions between bands has local peaks of 23 at 1.2 eV and 11 at 4.8 eV. For light polarised across c, the ε₂ of the transitions between bands is already over 1 at 0.3 eV, the lowest energy that is looked at, so no onset is given. A clear window, in which it stays under 1 just above the plasmon, is looked for only where the plasmon lies under 5 eV.", "At 633 nm, by axis, ε is −0.04 + 17i across c and 5.9 + 8.1i along c. Depending on the polarisation, it reflects 51% across c and 32% along c, a contrast of 19 points.", "Between 0.5 and 5 eV, a small sphere of it in water absorbs with its most prominent peak at 2.28 eV, where its cross-section for each volume is 23 μm² per μm³ and ε is −0.76 + 7.5i for the polarisation that absorbs most. By 5 eV that cross-section has risen further, to 45. The sphere's plasmon needs ε₁ near −3.5 and a small ε₂.", "From 5.76 eV to 6.67 eV, ε₁ is negative for one polarisation and positive for another, and that is the widest of several such stretches. But to count as hyperbolic it has to be larger in size than ε₂ in both, and no such range is 0.05 eV wide. Within that stretch it comes nearest at 6.16 eV, where ε is −2.3 + 5.3i across c and 1.1 + 7.3i along c."]}, "run_times": {"this_property": ["r²SCAN+rVV10 single point with independent-particle optics (4 atoms, 722 k-points, 39 empty bands, k·p interpolation between the k-points): 23 min on 4 vCPUs (AMD EPYC)."]}}